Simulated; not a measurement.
{"film": "amorphous In–Ga–Zn oxide (In:Ga:Zn = 3:1:1)", "defect": "an oxygen vacancy", "method": "Plane-wave PAW DFT in VASP 6.6.1, with the potentials In_d, Ga_d_GW, Zn, O and H, at 450 eV, in a periodic amorphous cell of about 72 metal atoms, made self-consistent at the one k-point (¼, ¼, ¼). Each run begins with a rough one in PBEsol, which in a charged cell gives a BRMIX warning, as it starts from neutral atoms. Every run is a single point at a structure that r²SCAN relaxed in our DFT code, in a cell that a learned potential had quenched. A defect's structure is a minimum from a search about one site. It needn't be the lowest there, nor its charge the stable one. The cell has one defect for about 100 O, and a uniform background cancels any charge. Its O are matched to the perfect film's by the least movement, which also names any vacant site, and a distance from the defect is from the nearest of that site and its H. r²SCAN and LAK are meta-GGAs, and HSE06 is a screened hybrid. A quadrupole coupling, as NMR sees it, is C_Q = eQV_zz/h, where V_zz is the largest principal value in size of the electric field gradient at the nucleus, with the atoms at rest and no spin. η is that tensor's asymmetry, from 0 to 1, and near 1 the sign of C_Q means little. Q is 2.85783 for ²H, −25.58 for ¹⁷O, 772 for ¹¹⁵In, 107 for ⁷¹Ga and 122 for ⁶⁷Zn, in mb (Pyykkö, Mol. Phys. 116, 1328, 2018), the last good to 8%. The cores are frozen, so their polarisation is left out. The atoms described are any H, any hydroxyl's O, the nearest metal to any H on metal and, where electrons are trapped, the nearby metal or pair of metals whose spheres gain most s electrons in r²SCAN. Beside an H, those must also match the metals that hold the electrons in our DFT code. If that leaves no O or no metal, the most changed one is added, which is that within 4 Å whose 1s level the defect moves most, up or down. In, Ga and Zn count as bonded to O within 2.65, 2.35 and 2.5 Å, and to H within 2.45, 2.2 and 2.25, and H to O within 1.3.", "film's_making": "The film is modelled by 8 cubic, periodic and stoichiometric cells of 168 atoms, with no surface and no hydrogen of their own. A learned potential cooled each from a melt, at 10 K/ps from 1,900 to 700 K, at no pressure. r²SCAN relaxed the cells to zero pressure, though a cube keeps a shear stress of about 1 GPa, and aged them: it put a vacancy (neutral, and +2) or a proton at each O, or a hydride beside each metal atom, relaxed, undid that and relaxed again, and kept any form that was over 0.04 eV lower with no O–O or metal–metal bond. A wider search can still find lower ones. A sputtered or ALD film isn't made so, and its structure may differ.", "known_errors": "Against PySCF's r²SCAN with all electrons in 11 small molecules, the gradients at In, Ga and Zn were on average 10 to 12% too small with the usual potentials, and 2 to 4% with semicore ones, which free the next s and p shells. With either they were about 4% too small at O, and 3% too large at H. In four cells of amorphous InGaZnO₄, semicore potentials raised In's by 10%, Ga's by 9% and Zn's by 4%. No value here is corrected for that. In five defects' cells with the usual potentials, a cutoff of 600 eV or four k-points moved an element's in r²SCAN by under 1% on average. No larger cell was tried, and no second code has repeated a film.", "lab_check": "Against seven measured couplings of Zn, Ga and O in crystalline oxides and hydroxides, r²SCAN's median miss was 20%, which misses our bar of 15%, LAK's 20% and HSE06's 18%. r²SCAN's were 20 to 26% too small at three Ga, 43% at the one Zn, and up to 17% too large at three O. With semicore potentials, which we tried afterwards, its median miss was 18%. We found none at In or H, or in a film.", "series": "Quadrupole couplings: oxygen vacancies in amorphous In–Ga–Zn oxide (In:Ga:Zn = 3:1:1)", "cell": {"name": "cell 3, site 118", "atoms_with_no_defect": "In42 Ga14 Zn14 O98", "side_Å": 13.0, "film's_density_g/cm³": 6.27}, "charge": "0", "metals_about_the_vacant_site_in_the_perfect_film": "In2Zn2", "atoms_within_4_Å_of_the_defect_or_described_below,_by_their_numbers_in_this_cell,_xyz_in_Å": "the vacant site: 0.00 0.00 0.00; In 41: 1.08 -0.95 -0.83; Zn 59: 1.43 0.55 1.45; In 22: -2.09 0.47 -0.30; O 156: -0.52 -2.44 0.15; Zn 65: -0.77 -1.52 1.97; O 121: 0.80 -0.67 2.79; O 114: 2.56 -1.40 0.71; O 83: 0.69 2.92 -0.44; O 147: -2.44 -0.42 1.81; O 87: -1.93 2.19 1.02; O 129: 0.07 -1.73 -2.58; O 130: -2.51 -1.09 -1.58; Ga 46: -1.32 -2.49 -1.54; O 138: 0.88 2.25 2.25; Ga 42: -0.31 3.12 1.18; O 101: 2.91 -0.34 -1.80; O 92: 3.11 1.32 0.75; Ga 43: 0.32 2.76 -2.27; O 149: 1.14 1.38 -3.13; O 80: -1.46 2.38 -2.46; Ga 45: 2.52 2.89 -0.02", "about_this_form": ["In r²SCAN this form's highest filled level lies 0.3 to 0.7 eV under the conduction edge. ", "The perfect film here is a lower form of the cell, to which the search for this defect led."], "nuclei": [{"nucleus": "¹⁷O of atom 121", "is": "the most changed O within 4 Å", "neighbours_(and_how_many_O_each_metal_has)": "Zn at 1.92 Å (4 O), Zn at 1.94 Å (4 O), Zn at 1.96 Å (4 O), In at 2.17 Å (6 O)", "from_the_defect_Å": 2.98, "in_the_perfect_film": "Zn at 1.92 Å (4 O), Zn at 1.97 Å (5 O), Zn at 1.98 Å (5 O), In at 2.13 Å (6 O)", "moved_from_there_Å": 0.03, "in_the_perfect_film_in_r²SCAN": {"C_Q_MHz": 2.09, "η": 0.18}, "C_Q_MHz": {"r²SCAN": 2.05, "LAK": 1.94, "HSE06": 2.11}, "η": {"r²SCAN": 0.34, "LAK": 0.33, "HSE06": 0.3}}, {"nucleus": "¹¹⁵In of atom 41", "is": "a metal with a share of the trapped electrons", "neighbours": "O at 2.17, 2.17, 2.18 and 2.40 Å; nearest metal Zn at 2.75 Å", "from_the_defect_Å": 1.66, "in_the_perfect_film": "O at 2.13, 2.15, 2.15, 2.23, 2.23 and 2.35 Å; nearest metal Ga at 2.90 Å", "moved_from_there_Å": 0.63, "s_electrons_gained_in_r²SCAN": 0.14, "in_the_perfect_film_in_r²SCAN": {"C_Q_MHz": -160, "η": 0.28}, "C_Q_MHz": {"r²SCAN": 205, "LAK": 198, "HSE06": 213}, "η": {"r²SCAN": 0.48, "LAK": 0.39, "HSE06": 0.43}}], "other_atoms_within_4_Å": {"columns": "the atom (and its neighbours), its distance from the defect in Å, C_Q in MHz in the perfect film in r²SCAN, the same here in r²SCAN, LAK and HSE06, and η here in r²SCAN", "rows": ["Zn 59 (4 O, was 5 O) 2.11 12.3 35.6 35.3 35.0 0.46", "In 22 (4 O, was 5 O) 2.16 380 316 317 336 0.85", "O 156 (In2GaZn) 2.50 -4.31 4.11 3.92 4.22 0.79", "Zn 65 (4 O, was 5 O) 2.61 11.3 14.7 14.9 15.0 0.61", "O 114 (In4Zn) 3.00 -1.98 2.13 1.99 2.13 0.97", "O 83 (Ga3) 3.03 6.24 6.01 5.64 6.24 0.21", "O 147 (In2GaZn) 3.06 2.01 1.69 1.50 1.82 0.83", "O 87 (In3Ga) 3.09 2.10 2.09 1.98 2.16 0.50", "O 129 (In2GaZn) 3.11 2.49 2.98 2.77 3.11 0.28", "O 130 (InGaZn) 3.16 4.67 4.64 4.30 4.83 0.44", "Ga 46 (4 O) 3.21 11.5 9.5 9.5 10.0 0.94", "O 138 (InGaZn) 3.30 4.20 4.61 4.28 4.79 0.75", "Ga 42 (4 O) 3.34 15.1 -15.8 -15.7 -16.5 0.97", "O 101 (In2Ga) 3.44 4.39 3.75 3.51 3.96 0.34", "O 92 (In2GaZn) 3.46 -2.54 -2.40 -2.31 -2.52 0.60", "Ga 43 (4 O) 3.59 13.1 12.2 12.2 12.7 0.33", "O 149 (Ga2Zn) 3.61 5.23 4.96 4.57 5.17 0.14", "O 80 (InGaZn) 3.72 -2.60 -2.72 -2.64 -2.86 0.64", "Ga 45 (4 O) 3.83 23.5 21.9 22.0 22.6 0.94"]}, "run_times": ["r²SCAN ground state, with core levels and field gradients, in VASP, 2 runs (167 to 168 atoms): 681 to 693 s each on 16 vCPUs (AMD EPYC).", "LAK ground state, with core levels and field gradients, in VASP (167 atoms): 821 s on 16 vCPUs (AMD EPYC).", "HSE06 ground state, with core levels and field gradients, in VASP (167 atoms): 3,441 s on 16 vCPUs (AMD EPYC)."]}